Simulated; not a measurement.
{"material": "amorphous SiO₂/largely crystalline HfO₂ with an oxide layer of 75% Ti and 25% Ho", "family": "dipole layers between amorphous silica and largely crystalline hafnia", "design": {"dopant": "Ho", "codopant": "Ti", "share": 75}, "added_cations_1e14_per_cm2": {"Ho": 1.81, "Ti": 5.44}, "method": "Learned potentials made this structure. NEP89 quenched the two films, and PET-MAD relaxed them, and then, with every mass set to 25 u, melted the middle of the stack at 5000 K, held it at 3200 K for 4.5 ps, cooled it to 1400 K in 9 ps and then to 100 K, and relaxed it. r²SCAN in our DFT code at 500 eV (PAW, Γ point, dipole correction) then relaxed it for up to 12 steps, towards 0.12 eV/Å. Atoms tagged 0 stayed where the potentials put them, and those tagged 2 moved as one body. The undoped stacks' and crystalline oxides' values were calculated beforehand in our DFT code, with the same PAW files. A threshold shift is the vacuum step of a blank, which is the same stack with a layer of HfO₂, less this stack's. The learned potential is poor for open 4f shells, so it melted Y in place of Ho, and only the DFT relaxation tells the two apart. There Ho is trivalent, with its 4f electrons held in the core, so their levels are left out of the gap.", "check_against_measurements": "This method missed its check: for six elements, differences between mean shifts were 0.32 V off, where 0.25 was allowed and predicting no change gives 0.44. That supports a large change's direction, and not its size. The other quantities are unchecked. No measured shift was compared for Ho. Measured with Ti alone, in other stacks: about +0.25 V for 1 nm of its oxide (Maeng et al., Applied Physics Letters 96, 082905, 2010).", "limits": "There is no silicon channel, gate metal or fixed charge, and the layer was put at the interface by hand. The potentials have no explicit long-range electrostatics. PET-MAD's energies favour large dipoles more than r²SCAN's do, so it probably exaggerates differences between layers. The slab's free faces can set its gap. The melt's height is fixed by an assumed volume for each oxide, which the added thickness mostly repeats.", "note": "This is one small glass. Its step scatters from glass to glass by 0.6 to 1.2 V, depending on the layer, so only the mean of many is a prediction. A state's shares are as our DFT code divides it among the atoms, and another division would give other shares.", "caution": "Some of these results are doubtful; see the notes after them.", "zero_of_the_shifts": "The blank only adds HfO₂ to HfO₂, which should shift nothing, yet its vacuum step lies 0.26 ± 0.05 V from that of the stack with no layer, for an unknown cause. So the zero of these shifts is unsure by about that much, and those from the blank were mostly more negative than the measured ones. This layer's mean shift is negative from the blank and positive from the stack with no layer, so the calculation doesn't show which way it moves a threshold.", "threshold_shift_of_all_cells_V": {"mean": -0.212, "standard_error": 0.063, "cells": 127, "mean_from_the_stack_with_no_layer": 0.057}, "r2SCAN": {"vacuum_step_hafnia_less_silica_eV": -1.032, "slab_gap_eV": 3.071, "highest_filled_state_shares": {"O": 0.95, "Si": 0.01, "Hf": 0.04, "Ti": 0.01, "Ho": 0.0}, "lowest_empty_state_shares": {"O": 0.21, "Si": 0.01, "Hf": 0.01, "Ti": 0.77, "Ho": 0.0}, "threshold_shift_V": 0.026, "largest_force_left_eV_per_angstrom": 0.116, "dopants": {"Ho": {"effective_coordination_number": 5.62, "oxygen_bond_angstrom": 2.251, "share_of_its_oxygens_on_Si": 0.5, "share_of_its_oxygens_on_Hf": 0.42}, "Ti": {"effective_coordination_number": 4.29, "oxygen_bond_angstrom": 1.863, "share_of_its_oxygens_on_Si": 0.3, "share_of_its_oxygens_on_Hf": 0.57}}, "Si_O_Si_bridges": 41, "oxygens_on_one_Si": 14, "O_O_bonds": 0}, "structure_from_the_learned_potentials": {"cell_angstrom": [10.5, 10.5, 29.0], "elements": "O Si O Si O O O O O O Si O Si O O O O Si O Si O O O Si O O Si O O O O Si Si Si O O Si O Si O O O O O O O Si Si Si O Si O Si Si O Si O O O O Si O Si Si O O O O O O Si O O Hf O O Hf Hf Hf Hf O Hf O O Hf O Hf Hf Hf Hf O Hf O O O Hf O O Hf Hf O O O O O O O O O O O Hf Hf O O O O O Hf O Hf Hf O Hf Hf O O O Hf O O O O O O O Hf O O O O O O O Ti O Ti O O Ti Ti O O Ti Ho O Ho O O Ti O O O O O O O", "tags": "01110011101001001010010001100110000011100011000111010000011110111111101121121222211212222111122112211222212212121121222121121112222112111112121111111111111111111111111", "positions_angstrom": [[3.092, 1.121, 7.597], [10.051, 8.503, 11.618], [5.187, 5.918, 9.957], [3.82, 8.06, 12.87], [2.183, 6.984, 5.806], [3.866, 6.94, 7.847], [1.744, 2.532, 9.384], [10.474, 7.337, 10.537], [1.656, 3.808, 11.809], [9.058, 6.115, 8.515], [3.291, 10.418, 10.92], [5.565, 9.463, 7.439], [1.804, 0.98, 8.563], [0.27, 4.776, 9.709], [3.583, 2.873, 5.783], [0.832, 9.074, 6.445], [9.113, 1.793, 10.373], [8.568, 6.41, 7.005], [2.157, 10.418, 9.731], [7.041, 9.083, 8.001], [3.903, 4.361, 8.08], [8.72, 8.032, 12.451], [1.005, 6.893, 8.118], [4.42, 4.039, 6.566], [9.868, 6.897, 6.116], [4.253, 6.634, 12.28], [6.364, 0.131, 10.222], [9.535, 0.22, 5.437], [8.294, 2.97, 8.066], [9.239, 8.939, 14.993], [0.621, 9.019, 12.683], [8.001, 0.454, 5.969], [0.483, 0.132, 6.171], [3.167, 1.306, 5.992], [6.786, 10.088, 5.231], [8.024, 4.979, 6.382], [2.629, 6.81, 15.305], [6.682, 5.574, 12.094], [7.806, 4.408, 11.968], [7.524, 7.674, 7.247], [7.779, 2.079, 5.791], [0.487, 0.898, 7.618], [6.936, 9.224, 9.59], [6.516, 9.234, 15.973], [7.997, 10.326, 7.498], [5.934, 3.531, 6.773], [3.774, 6.914, 6.202], [7.909, 2.54, 9.565], [1.624, 4.005, 10.111], [3.115, 1.264, 11.822], [7.532, 3.424, 6.714], [4.52, 4.05, 11.857], [3.947, 5.738, 8.953], [5.308, 9.598, 5.842], [4.627, 8.132, 5.491], [0.841, 7.464, 6.594], [4.285, 0.281, 5.425], [6.66, 1.496, 9.392], [2.61, 7.789, 13.93], [9.622, 9.837, 10.783], [8.876, 0.592, 11.448], [4.343, 5.45, 5.738], [10.475, 6.317, 9.27], [5.17, 5.533, 11.553], [7.524, 3.814, 10.472], [10.208, 6.723, 14.14], [10.229, 3.356, 17.807], [2.692, 5.266, 9.922], [7.252, 0.321, 11.566], [1.712, 0.873, 5.36], [8.838, 7.602, 14.02], [9.177, 1.01, 13.0], [3.673, 3.052, 21.762], [3.769, 9.92, 19.701], [10.263, 4.729, 19.994], [8.873, 8.298, 23.716], [1.322, 1.246, 18.238], [10.17, 3.047, 23.345], [2.259, 8.3, 22.244], [4.922, 3.048, 23.346], [6.394, 10.048, 21.954], [8.711, 3.641, 16.457], [10.294, 8.357, 19.785], [8.922, 6.547, 21.759], [8.916, 10.03, 19.629], [8.873, 1.3, 23.716], [10.17, 6.547, 23.344], [10.171, 10.047, 23.345], [7.507, 1.298, 22.241], [4.055, 6.579, 19.627], [4.986, 1.043, 19.27], [1.161, 4.806, 18.59], [7.686, 10.447, 17.99], [8.922, 10.047, 21.759], [3.624, 8.301, 23.72], [6.263, 1.426, 17.787], [7.811, 8.322, 20.152], [3.624, 4.804, 23.721], [2.258, 4.801, 22.245], [1.238, 8.123, 18.316], [7.367, 3.253, 13.072], [0.814, 4.798, 23.767], [3.624, 1.301, 23.719], [8.873, 4.799, 23.717], [1.145, 6.55, 21.956], [10.48, 6.43, 18.104], [8.924, 3.048, 21.758], [6.067, 8.297, 23.765], [2.504, 1.335, 20.064], [6.395, 3.047, 21.956], [8.172, 7.661, 17.61], [4.921, 10.047, 23.346], [0.31, 4.952, 13.64], [1.477, 1.111, 16.167], [6.066, 1.298, 23.767], [7.681, 2.893, 18.212], [1.144, 3.048, 21.957], [1.145, 10.05, 21.956], [7.508, 4.798, 22.241], [5.197, 3.237, 18.007], [2.257, 1.299, 22.245], [9.04, 6.738, 19.586], [5.56, 6.228, 18.232], [7.507, 8.298, 22.241], [3.829, 3.025, 19.604], [2.497, 4.64, 20.123], [7.839, 1.294, 20.205], [3.673, 10.049, 21.761], [4.921, 6.547, 23.345], [6.394, 6.547, 21.954], [3.673, 6.551, 21.761], [2.526, 6.416, 18.296], [10.135, 9.638, 17.595], [0.815, 8.298, 23.769], [7.734, 4.902, 19.923], [10.251, 1.242, 19.461], [9.092, 2.982, 19.681], [7.771, 2.003, 15.732], [4.914, 8.396, 19.46], [0.815, 1.297, 23.769], [5.075, 8.723, 13.635], [6.066, 4.797, 23.767], [5.02, 4.685, 20.027], [2.358, 9.986, 18.194], [3.152, 1.436, 15.532], [4.785, 0.003, 10.338], [3.215, 2.946, 12.463], [9.878, 3.837, 14.886], [3.219, 9.032, 11.726], [5.302, 10.046, 14.877], [7.683, 1.718, 13.891], [4.83, 1.008, 16.353], [4.142, 6.701, 15.764], [6.344, 4.64, 18.597], [1.051, 9.386, 14.698], [7.379, 5.026, 16.882], [6.226, 6.911, 16.208], [3.273, 10.408, 14.645], [9.312, 4.834, 12.261], [8.455, 9.154, 16.757], [7.571, 6.86, 14.578], [1.917, 5.432, 14.838], [1.676, 7.855, 16.212], [2.367, 3.014, 18.1], [6.135, 0.792, 13.925], [2.448, 8.246, 20.104], [3.143, 2.75, 14.242]]}, "structure_after_r2SCAN": {"cell_angstrom": [10.5, 10.5, 29.0], "elements": "O Si O Si O O O O O O Si O Si O O O O Si O Si O O O Si O O Si O O O O Si Si Si O O Si O Si O O O O O O O Si Si Si O Si O Si Si O Si O O O O Si O Si Si O O O O O O Si O O Hf O O Hf Hf Hf Hf O Hf O O Hf O Hf Hf Hf Hf O Hf O O O Hf O O Hf Hf O O O O O O O O O O O Hf Hf O O O O O Hf O Hf Hf O Hf Hf O O O Hf O O O O O O O Hf O O O O O O O Ti O Ti O O Ti Ti O O Ti Ho O Ho O O Ti O O O O O O O", "tags": "01110011101001001010010001100110000011100011000111010000011110111111101121121222211212222111122112211222212212121121222121121112222112111112121111111111111111111111111", "positions_angstrom": [[3.092, 1.121, 7.597], [10.066, 8.392, 11.511], [5.208, 5.774, 9.95], [3.758, 7.82, 12.678], [2.183, 6.984, 5.806], [3.866, 6.94, 7.847], [1.783, 2.482, 9.397], [10.545, 7.178, 10.54], [1.628, 3.688, 11.8], [9.058, 6.115, 8.515], [3.231, 10.267, 10.891], [5.565, 9.463, 7.439], [1.804, 0.98, 8.563], [0.293, 4.684, 9.635], [3.583, 2.873, 5.783], [0.832, 9.074, 6.445], [9.15, 1.66, 10.19], [8.568, 6.41, 7.005], [2.151, 10.348, 9.663], [7.041, 9.083, 8.001], [3.903, 4.361, 8.08], [8.716, 7.909, 12.312], [1.005, 6.893, 8.118], [4.42, 4.039, 6.566], [9.868, 6.897, 6.116], [4.11, 6.33, 12.198], [6.328, 0.082, 10.23], [9.535, 0.22, 5.437], [8.294, 2.97, 8.066], [9.278, 8.652, 14.819], [0.624, 9.01, 12.517], [8.001, 0.454, 5.969], [0.483, 0.132, 6.171], [3.167, 1.306, 5.992], [6.786, 10.088, 5.231], [8.024, 4.979, 6.382], [2.617, 6.53, 15.068], [6.561, 5.296, 12.169], [7.717, 4.163, 12.007], [7.524, 7.674, 7.247], [7.779, 2.079, 5.791], [0.487, 0.898, 7.618], [6.886, 9.18, 9.59], [6.512, 8.665, 15.689], [7.997, 10.326, 7.498], [5.934, 3.531, 6.773], [3.774, 6.914, 6.202], [7.89, 2.436, 9.515], [1.648, 3.954, 10.112], [2.941, 1.035, 11.882], [7.532, 3.424, 6.714], [4.446, 3.762, 11.772], [3.947, 5.738, 8.953], [5.308, 9.598, 5.842], [4.627, 8.132, 5.491], [0.841, 7.464, 6.594], [4.285, 0.281, 5.425], [6.638, 1.398, 9.336], [2.557, 7.592, 13.753], [9.592, 9.649, 10.568], [8.976, 0.456, 11.254], [4.343, 5.45, 5.738], [10.497, 6.235, 9.238], [5.092, 5.264, 11.514], [7.448, 3.623, 10.493], [10.37, 6.59, 13.804], [10.078, 2.634, 17.57], [2.692, 5.238, 9.928], [7.317, 0.288, 11.526], [1.712, 0.873, 5.36], [8.922, 7.338, 13.822], [9.334, 0.851, 12.775], [3.327, 2.44, 21.46], [3.454, 9.354, 19.422], [9.94, 4.161, 19.624], [8.528, 7.687, 23.415], [0.969, 0.652, 17.992], [9.825, 2.436, 23.043], [1.913, 7.688, 21.942], [4.577, 2.436, 23.045], [6.048, 9.436, 21.653], [8.629, 3.124, 16.166], [10.032, 7.72, 19.521], [8.577, 5.935, 21.457], [8.703, 9.372, 19.349], [8.528, 0.689, 23.415], [9.824, 5.935, 23.043], [9.826, 9.435, 23.044], [7.162, 0.686, 21.939], [3.832, 6.04, 19.316], [4.646, 0.531, 19.306], [0.934, 4.2, 18.258], [7.511, 9.834, 17.721], [8.577, 9.435, 21.458], [3.279, 7.689, 23.418], [6.122, 0.809, 17.999], [7.531, 7.703, 19.857], [3.278, 4.193, 23.419], [1.912, 4.189, 21.943], [1.015, 7.535, 18.036], [7.34, 2.963, 13.075], [0.469, 4.186, 23.465], [3.278, 0.689, 23.418], [8.528, 4.188, 23.416], [0.8, 5.938, 21.654], [10.282, 5.84, 17.795], [8.578, 2.436, 21.457], [5.721, 7.685, 23.463], [2.12, 0.753, 19.774], [6.05, 2.436, 21.654], [8.056, 7.116, 17.354], [4.576, 9.435, 23.044], [0.325, 4.732, 13.473], [1.373, 0.564, 15.92], [5.72, 0.686, 23.466], [7.508, 2.326, 17.885], [0.799, 2.436, 21.656], [0.799, 9.438, 21.655], [7.163, 4.186, 21.94], [5.002, 2.586, 17.83], [1.912, 0.688, 21.944], [8.78, 6.132, 19.27], [5.375, 5.691, 17.93], [7.162, 7.687, 21.94], [3.536, 2.44, 19.34], [2.132, 3.999, 19.836], [7.377, 0.705, 19.833], [3.327, 9.437, 21.46], [4.576, 5.935, 23.043], [6.048, 5.936, 21.653], [3.328, 5.939, 21.459], [2.33, 5.804, 17.989], [9.975, 9.176, 17.457], [0.47, 7.686, 23.467], [7.414, 4.296, 19.648], [9.922, 0.653, 19.316], [8.842, 2.406, 19.398], [8.141, 1.433, 15.315], [4.65, 7.874, 19.144], [0.47, 0.686, 23.467], [5.054, 8.471, 13.357], [5.72, 4.185, 23.465], [4.687, 4.149, 19.696], [2.087, 9.425, 17.93], [3.126, 1.001, 15.539], [4.762, 0.01, 10.442], [3.151, 2.71, 12.515], [9.964, 3.791, 14.909], [3.196, 8.774, 11.491], [5.266, 9.649, 14.755], [7.677, 1.282, 13.584], [4.769, 0.331, 16.394], [4.133, 6.504, 15.527], [6.088, 4.067, 18.284], [1.046, 9.118, 14.563], [7.151, 4.415, 16.57], [6.216, 6.376, 15.955], [3.277, 10.086, 14.5], [9.222, 4.607, 12.232], [8.301, 8.63, 16.473], [7.756, 6.5, 14.46], [2.017, 5.126, 14.547], [1.579, 7.448, 15.996], [2.187, 2.379, 17.762], [6.058, 0.457, 13.881], [2.182, 7.639, 19.804], [3.2, 2.385, 14.279]]}, "notes_on_the_results": {"known_limit": "Where our DFT code holds a lanthanide's 4f shell in the core, it uses pslibrary's PAW files with an added f projector. That projector was set by agreement with VASP, so a repeat in VASP isn't wholly independent. "}, "run_times": ["melt and quench of 2 cells with the learned potential PET-MAD, 64 runs (167 atoms): 1,998 to 6,622 s each on 4 vCPUs (AMD EPYC, Intel Xeon).", "r²SCAN relaxation in our DFT code, 128 runs (167 atoms): 124 to 1,223 s each on 16 vCPUs (AMD EPYC, Intel Xeon).", "HSE06 single point in our DFT code, 4 runs (167 atoms): 518 to 1,206 s each on 16 vCPUs (AMD EPYC, Intel Xeon)."]}